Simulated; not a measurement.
{"film": "amorphous In–Ga–Zn oxide (In:Ga:Zn = 10:1:1)", "defect": "one H in an oxygen vacancy", "method": "Plane-wave PAW DFT in VASP 6.6.1, with the potentials In_d, Ga_d_GW, Zn, O and H, at 450 eV, in a periodic amorphous cell of about 72 metal atoms, made self-consistent at the one k-point (¼, ¼, ¼). Each run begins with a rough one in PBEsol, which in a charged cell gives a BRMIX warning, as it starts from neutral atoms. Every run is a single point at a structure that r²SCAN relaxed in our DFT code, in a cell that a learned potential had quenched. A defect's structure is a minimum from a search about one site. It needn't be the lowest there, nor its charge the stable one. The cell has one defect for about 100 O, and a uniform background cancels any charge. Its O are matched to the perfect film's by the least movement, which also names any vacant site, and a distance from the defect is from the nearest of that site and its H. r²SCAN and LAK are meta-GGAs, and HSE06 is a screened hybrid. A shift is a core electron's binding energy, as XPS sees it, less its element's mean in the perfect cell. An initial-state shift has no hole, and is that of the depth of r²SCAN's 1s level, for the metals too. A shift with the hole comes from the cost in total energy of taking an electron from one atom's O 1s, In 3d, Ga 2p or Zn 2p shell and out of the cell, while the valence electrons relax, without spin, and the atoms and the other core electrons are held. That cost less the 1s level's depth is set against its mean over eight O, or two atoms of that metal, drawn at random from the perfect cell, and the difference is added to the initial-state shift. A defect's cell is aligned with the perfect one on the levels of the half of the atoms that lie furthest from the defect. The atoms described are any hydroxyl's O, the nearest metal to any H on metal and, where electrons are trapped, the nearby metal or pair of metals whose spheres gain most s electrons in r²SCAN. Beside an H, those must also match the metals that hold the electrons in our DFT code. If that leaves no O or no metal, the most changed one is added, which is that within 4 Å whose 1s level the defect moves most, up or down. In, Ga and Zn count as bonded to O within 2.65, 2.35 and 2.5 Å, and to H within 2.45, 2.2 and 2.25, and H to O within 1.3.", "film's_making": "The film is modelled by 7 cubic, periodic and stoichiometric cells of 177 atoms, with no surface and no hydrogen of their own. A learned potential cooled each from a melt, at 30 K/ps from 1,900 to 700 K, at no pressure. Most compositions were cooled more slowly, but those like this one then tend to crystallise. 1 more of this film's cells was dropped for beginning to crystallise. r²SCAN relaxed the cells to zero pressure, though a cube keeps a shear stress of about 1 GPa, and aged them: it put a vacancy (neutral, and +2) or a proton at each O, or a hydride beside each metal atom, relaxed, undid that and relaxed again, and kept any form that was over 0.04 eV lower with no O–O or metal–metal bond. A wider search can still find lower ones. A sputtered or ALD film isn't made so, and its structure may differ.", "known_errors": "An initial-state shift can have the wrong sign beside a defect: in our first 450 or so defects, r²SCAN's hole added 0.4 to 1.0 eV at a hydroxyl, and took 0.3 to 1.0 eV from a metal with trapped electrons, 0.2 ± 0.1 from a hydride's metal and 0.1 ± 0.2 from an O beside a vacancy. Beside a charged defect that was alone, with no free carriers, the shifts would be roughly 0.2 eV higher for each positive charge and lower for each negative one, which can be 100% of them, and that isn't added. The few drawn atoms leave the zero of the shifts with a hole unsure by about 0.04 eV, or 8% of a shift of 0.5 eV. In five defects' cells, a cutoff of 600 eV or four k-points moved r²SCAN's shifts by at most 0.01 eV, or 2% of their mean size. Between gases, such shifts were within about 5% of those of PySCF with all electrons, though each metal had only two or three gases. No larger cell was tried, and no second code has repeated a film.", "lab_check": "Against hydroxyls' measured O 1s shifts in eight crystalline hydroxides and oxyhydroxides, r²SCAN's were 14% (0.16 eV) off on average, mostly too small, which passes our bar of 25%. LAK's and HSE06's were 12% off. In amorphous InGaZnO₄, ZnGa₂O₄ and ZnAl₂O₄, seven separations of O 1s from a metal's line, less the same in that metal's own oxide, were 92% (0.23 eV) off in r²SCAN, which misses that bar, though the sources themselves scatter by 0.1 to 0.3 eV. The shifts of metal–metal bonds in GaSe and InSe had the right sign and were 33% too small, but are too few for a test. No shift at a vacancy or a hydride was checked.", "series": "XPS shifts: single H atoms in oxygen vacancies in amorphous In–Ga–Zn oxide (In:Ga:Zn = 10:1:1)", "cell": {"name": "cell 5, site 95", "atoms_with_no_defect": "In60 Ga6 Zn6 O105", "side_Å": 13.35, "film's_density_g/cm³": 6.57}, "charge": "−1", "hydrogen_is": "H on metal", "metals_about_the_vacant_site_in_the_perfect_film": "In3Ga", "atoms_within_4_Å_of_the_defect_or_described_below,_by_their_numbers_in_this_cell,_xyz_in_Å": "the vacant site: -0.09 0.08 -1.37; H 176: 0.00 0.00 0.00; In 25: -1.41 -0.51 -2.42; Ga 60: 0.76 1.06 -2.72; In 58: -0.71 1.72 0.34; In 50: 0.56 -0.93 1.83; O 115: 1.39 1.91 0.73; O 104: -1.54 0.47 1.89; O 72: -0.58 -2.37 0.80; O 82: 2.24 -1.37 0.62; In 4: 0.89 -2.53 -0.82; O 148: -0.74 -2.58 -2.08; O 170: -2.97 -0.41 -0.64; In 31: -2.42 -1.36 1.17; O 91: -2.09 2.34 -1.15; O 171: 2.63 1.19 -2.14; O 102: 2.23 -1.72 -2.17; O 168: 0.39 2.89 -2.58; O 100: 1.19 0.84 -4.51; In 38: 3.36 -0.44 -0.91; O 150: -3.10 0.28 -3.26; O 95: 0.66 -0.02 3.62; Zn 66: 2.84 2.41 -0.53; O 118: -1.34 -1.30 -4.71; O 141: -0.88 3.67 1.03", "about_this_form": ["A wider search in r²SCAN has since found a lower form at this site and charge.", "In r²SCAN this form's highest filled level lies over the conduction edge or within 0.3 eV of it, so in a larger cell the band may take its electrons.", "Its H is bonded as at charge +1, and metals nearby trap the two further electrons. Except in Ga-rich films with no In, such forms nearly always lie over their site's form at +1 in HSE06, even with the Fermi level at the conduction edge."], "atoms": [{"line": "O 1s of atom 104", "is": "the most changed O within 4 Å", "neighbours_(and_how_many_O_each_metal_has)": "In at 2.15 Å (5 O), In at 2.16 Å (5 O), In at 2.16 Å (4 O), In at 2.52 Å (5 O)", "from_the_defect_Å": 2.48, "in_the_perfect_film": "In at 2.18 Å (5 O), In at 2.18 Å (5 O), In at 2.27 Å (6 O), In at 2.31 Å (5 O)", "moved_from_there_Å": 0.32, "initial-state_shift_in_r²SCAN_eV": -0.07, "of_which_the_change_from_the_perfect_film_eV": -0.38, "shift_with_the_hole_eV": {"r²SCAN": -0.23, "LAK": -0.24, "HSE06": -0.25}}, {"line": "In 3d of atom 58", "is": "the nearest metal to an H on metal", "neighbours": "O at 2.07, 2.12, 2.15 and 2.16 Å; H at 1.89 Å; nearest metal In at 3.30 Å", "from_the_defect_Å": 1.9, "in_the_perfect_film": "O at 2.10, 2.11, 2.14, 2.18 and 2.28 Å; nearest metal Ga at 3.11 Å", "moved_from_there_Å": 0.26, "initial-state_shift_in_r²SCAN_eV": 0.01, "of_which_the_change_from_the_perfect_film_eV": 0.03, "shift_with_the_hole_eV": {"r²SCAN": -0.2, "LAK": -0.22, "HSE06": -0.2}}, {"line": "In 3d of atom 25", "is": "a metal with a share of the trapped electrons", "neighbours": "O at 2.05, 2.21, 2.36 and 2.43 Å; nearest metal Ga at 2.70 Å", "from_the_defect_Å": 1.79, "in_the_perfect_film": "O at 2.02, 2.14, 2.20, 2.24, 2.29 and 2.36 Å; nearest metal In at 3.23 Å", "moved_from_there_Å": 0.54, "s_electrons_gained_in_r²SCAN": 0.1, "initial-state_shift_in_r²SCAN_eV": 0.16, "of_which_the_change_from_the_perfect_film_eV": 0.25, "shift_with_the_hole_eV": {"r²SCAN": -0.35, "LAK": -0.36, "HSE06": -0.4}}, {"line": "Ga 2p of atom 60", "is": "a metal with a share of the trapped electrons", "neighbours": "O at 1.85, 1.87 and 1.96 Å; nearest metal In at 2.70 Å", "from_the_defect_Å": 1.87, "in_the_perfect_film": "O at 1.81, 1.85, 1.86 and 1.87 Å; nearest metal In at 3.11 Å", "moved_from_there_Å": 0.25, "s_electrons_gained_in_r²SCAN": 0.09, "initial-state_shift_in_r²SCAN_eV": -0.01, "of_which_the_change_from_the_perfect_film_eV": -0.06, "shift_with_the_hole_eV": {"r²SCAN": -0.55, "LAK": -0.58, "HSE06": -0.56}}], "other_atoms_within_4_Å": {"columns": "the atom (and its neighbours), its distance from the defect in Å, its initial-state shift in r²SCAN, and the change in that from the perfect film, in eV", "rows": ["In 50 (5 O and 1 H, was 5 O) 2.13 0.37 -0.03", "O 115 (InGaZn) 2.48 -0.11 -0.27", "O 72 (In4) 2.57 -0.05 -0.12", "O 82 (In4) 2.69 0.26 -0.06", "In 4 (5 O, was 6 O) 2.80 0.19 0.27", "O 148 (In4) 2.83 0.22 -0.03", "O 170 (In4) 3.00 -0.29 -0.10", "In 31 (5 O) 3.01 0.00 0.04", "O 91 (In3) 3.02 -0.22 0.08", "O 171 (In2GaZn) 3.03 0.50 -0.17", "O 102 (In3) 3.05 0.09 0.00", "O 168 (In2Ga) 3.09 -0.21 -0.24", "O 100 (In2Ga) 3.47 -0.02 -0.30", "In 38 (5 O) 3.51 -0.14 -0.07", "O 150 (In3) 3.56 -1.19 -0.21", "O 95 (In2Ga) 3.68 0.34 -0.01", "Zn 66 (5 O) 3.76 0.01 -0.12", "O 118 (In4) 3.83 0.24 -0.08", "O 141 (In3) 3.91 -0.51 0.06"]}, "initial-state_shifts_in_r²SCAN_of_the_cell's_104_O": {"mean_change_from_the_perfect_film_of_the_15_within_4_Å_eV": -0.12, "greatest_eV": {"here": 0.7, "at_the_same_sites_in_the_perfect_film": 0.67}, "number_over_+0.8_eV": {"here": 0, "at_the_same_sites_in_the_perfect_film": 0}}, "rough_addition_to_the_shifts_beside_the_defect_if_it_were_alone,_with_no_background_or_free_carriers,_as_a_point_charge_in_the_film's_calculated_static_permittivity_eV": -0.17, "mean_seconds_for_one_hole_on_16_vCPUs,_with_the_last_two_starting_from_r²SCAN's_orbitals": {"the start in PBEsol": 280, "r²SCAN": 440, "LAK": 494, "HSE06": 2870}, "run_times": ["r²SCAN ground state, with core levels and field gradients, in VASP, 2 runs (177 atoms): 595 to 831 s each on 16 vCPUs (AMD EPYC, Intel Xeon).", "single points with a core hole in r²SCAN, then LAK, then HSE06, in VASP, 4 runs (177 atoms): 3,530 to 5,123 s each on 16 vCPUs (AMD EPYC, Intel Xeon).", "LAK ground state, with core levels and field gradients, in VASP (177 atoms): 963 s on 16 vCPUs (AMD EPYC).", "HSE06 ground state, with core levels and field gradients, in VASP (177 atoms): 3,816 s on 16 vCPUs (Intel Xeon)."]}